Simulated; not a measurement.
{"formula": "Sr3ZnSi2", "space_group": "P2_1/c", "property": "electric field gradients and quadrupole couplings", "method": {"name": "r²SCAN", "program": "dft", "known_error": "In our tests on 74 crystals, 83 quadrupole couplings of various elements lay typically 10% from the measured ones, and within 25% four times in five, though small ones can be far off."}, "notes": ["The gradients are for atoms at rest. Vzz is the tensor's principal value of largest size. A coupling is the size of eQVzz/h, for the isotope's tabulated quadrupole moment Q (Stone, IAEA, INDC(NDS)-0833, 2021). A site's number counts its element's sites in the structure's order."], "caution": "Some of these results are doubtful; see the notes after them.", "structure": {"cell": {"a": 7.797, "b": 10.721, "c": 10.037, "beta": 109.55}, "sites": [["Sr", "4e", 0.2131, 0.2252, 0.3099], ["Sr", "4e", 0.2601, 0.56, 0.5251], ["Sr", "4e", 0.2849, 0.5321, 0.1116], ["Zn", "4e", 0.2695, 0.6807, 0.8224], ["Si", "4e", 0.0365, 0.5392, 0.7675], ["Si", "4e", 0.4681, 0.2079, 0.1221]], "relaxed_in": "r²SCAN", "starting_structure": "a calculated one from the Alexandria database"}, "values": {"sites": {"Sr1": {"Vzz_1e21_V_per_m2": -3.2, "asymmetry": 0.45, "isotope": "87Sr", "quadrupole_coupling_size_MHz": 23.6, "highest_NQR_line_MHz": 3.87}, "Sr2": {"Vzz_1e21_V_per_m2": -4.32, "asymmetry": 0.64, "isotope": "87Sr", "quadrupole_coupling_size_MHz": 31.9, "highest_NQR_line_MHz": 5.13}, "Sr3": {"Vzz_1e21_V_per_m2": -5.27, "asymmetry": 0.86, "isotope": "87Sr", "quadrupole_coupling_size_MHz": 38.9, "highest_NQR_line_MHz": 6.08}, "Zn": {"Vzz_1e21_V_per_m2": -14.4, "asymmetry": 0.03, "Vzz_axis": "towards a neighbouring Si", "isotope": "67Zn", "quadrupole_coupling_size_MHz": 42.6, "highest_NQR_line_MHz": 12.8}, "Si1": {"Vzz_1e21_V_per_m2": -0.9, "asymmetry": 0.86}, "Si2": {"Vzz_1e21_V_per_m2": -1.06, "asymmetry": 0.39}}}, "ground_state": {"method": "r²SCAN", "program": "dft", "energy_above_hull_meV_per_atom": 80, "magnetic_order": "none"}, "notes_on_the_results": {"notes": ["Among the atoms of Zn, Vzz lies along 2 different directions.", "Where the asymmetry is near 1, Vzz's sign and axis say little.", "The remaining notes are on the crystal's structure and ground state.", "At its size, the gap in r²SCAN is typically 20 to 40% too narrow, by our tests, and can be under half the real one."]}, "run_times": {"this_property": ["r²SCAN single point with electric field gradients (24 atoms, 48 k-points): 15 s on 16 vCPUs (AMD EPYC)."]}}